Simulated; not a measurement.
{"formula": "K6I3Br2Cl", "space_group": "C2/m", "property": "electric field gradients and quadrupole couplings", "method": {"name": "r²SCAN+rVV10", "program": "dft", "known_error": "In our tests on 74 crystals, 83 quadrupole couplings of various elements lay typically 10% from the measured ones, and within 25% four times in five, though small ones can be far off."}, "notes": ["The gradients are for atoms at rest. Vzz is the tensor's principal value of largest size. A coupling is the size of eQVzz/h, for the isotope's tabulated quadrupole moment Q (Stone, IAEA, INDC(NDS)-0833, 2021). A site's number counts its element's sites in the structure's order.", "Spin–orbit coupling is left out, which can move the gradients at and beside I. In our tests it moved some heavy elements' by next to nothing, and Bi's in Bi₂Se₃ by over half.", "The remaining notes are on the crystal's structure and ground state.", "The gap of a halide in r²SCAN+rVV10 is typically 25 to 35% too narrow, by our tests.", "With spin–orbit coupling a gap in r²SCAN+rVV10 is usually too narrow, so it needn't be nearer the real one than the gap without."], "structure": {"cell": {"a": 8.224, "b": 14.242, "c": 8.246, "beta": 109.43}, "sites": [["K", "4i", 0.2511, 0, 0.7292], ["K", "8j", 0.2382, 0.3373, 0.7268], ["I", "2a", 0, 0, 0], ["I", "4g", 0, 0.3306, 0], ["Br", "4h", 0, 0.1663, 0.5], ["Cl", "2d", 0, 0.5, 0.5]], "relaxed_in": "r²SCAN+rVV10", "starting_structure": "a calculated one from the Alexandria database"}, "values": {"sites": {"K1": {"Vzz_1e21_V_per_m2": 0.171, "asymmetry": 0.43, "isotope": "39K", "quadrupole_coupling_size_MHz": 0.249, "highest_NQR_line_MHz": 0.128}, "K2": {"Vzz_1e21_V_per_m2": 0.138, "asymmetry": 0.53, "isotope": "39K", "quadrupole_coupling_size_MHz": 0.201, "highest_NQR_line_MHz": 0.105}, "I1": {"Vzz_1e21_V_per_m2": 4.0, "asymmetry": 0.59, "isotope": "127I", "quadrupole_coupling_size_MHz": 66.6, "highest_NQR_line_MHz": 18.8}, "I2": {"Vzz_1e21_V_per_m2": 4.07, "asymmetry": 0.3, "isotope": "127I", "quadrupole_coupling_size_MHz": 67.8, "highest_NQR_line_MHz": 20.0}, "Br": {"Vzz_1e21_V_per_m2": -2.38, "asymmetry": 0.0, "isotope": "79Br", "quadrupole_coupling_size_MHz": 17.8, "highest_NQR_line_MHz": 8.9}, "Cl": {"Vzz_1e21_V_per_m2": -0.71, "asymmetry": 0.02, "Vzz_axis": "at 55° to its shortest bond (to K)", "isotope": "35Cl", "quadrupole_coupling_size_MHz": 1.4, "highest_NQR_line_MHz": 0.699}}}, "ground_state": {"method": "r²SCAN+rVV10", "program": "dft", "energy_above_hull_meV_per_atom": 11, "magnetic_order": "none"}, "notes_on_the_results": {"notes": ["By Löwdin's projections, Cl's p orbital along the axis of Vzz holds 1.94 electrons, and the two across it 1.94 each on average. These counts move charge from anions to cations, so they compare only between sites with like neighbours, and to about 0.03 electron. In our tests an imbalance of under 0.2 electron followed the gradient poorly."]}, "run_times": {"this_property": ["r²SCAN+rVV10 single point with electric field gradients (12 atoms, 100 k-points): 10 s on 16 vCPUs (Intel Xeon).", "r²SCAN+rVV10 single point (12 atoms, 100 k-points): 15 s on 16 vCPUs (Intel Xeon).", "Together these used 6.7 vCPU-minutes."]}}